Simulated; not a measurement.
{"formula": "CaMoO3", "space_group": "P-1", "property": "electric field gradients and quadrupole couplings", "method": {"name": "r²SCAN+U (U = 2.7 eV on Mo)", "program": "dft", "known_error": "In our tests on 74 crystals, none a known magnet or with a U, 83 quadrupole couplings lay typically 10% from the measured ones, but small ones can be far off, and in four salts with nearly degenerate d orbitals Fe's Mössbauer splittings were mostly 1.6 to 3 times too large."}, "notes": ["The gradients are for atoms at rest. Vzz is the tensor's principal value of largest size. A coupling is the size of eQVzz/h, for the isotope's tabulated quadrupole moment Q (Stone, IAEA, INDC(NDS)-0833, 2021). A site's number counts its element's sites in the structure's order.", "The gradients are those of the magnetic state, whose order, uneven filling of the orbitals or slight distortion can give a site a gradient or an asymmetry that the structure's symmetry forbids. Where it makes a site's atoms differ, the largest is given. An NQR line leaves out the hyperfine field of that order, which would split it.", "The remaining notes are on the crystal's structure and ground state.", "The gap in r²SCAN+U may be too narrow, but a U on Mo or W can also open a gap in a crystal that is really a metal.", "r²SCAN+U can choose the wrong magnetic order, or give one to a crystal that really has none."], "caution": "Some of these results are doubtful; see the notes after them.", "structure": {"cell": {"a": 5.436, "b": 5.628, "c": 7.87, "alpha": 89.78, "beta": 89.83, "gamma": 88.64}, "sites": [["Ca", "2i", 0.004, 0.5478, 0.2513], ["Ca", "2i", 0.4813, 0.0569, 0.2499], ["Mo", "1a", 0, 0, 0], ["Mo", "1b", 0, 0, 0.5], ["Mo", "1e", 0.5, 0.5, 0], ["Mo", "1h", 0.5, 0.5, 0.5], ["O", "2i", 0.102, 0.0376, 0.7547], ["O", "2i", 0.1924, 0.2905, 0.0524], ["O", "2i", 0.195, 0.2906, 0.4503], ["O", "2i", 0.2871, 0.8069, 0.046], ["O", "2i", 0.2978, 0.7947, 0.4474], ["O", "2i", 0.4074, 0.5384, 0.7438]], "relaxed_in": "r²SCAN+U (U = 2.7 eV on Mo)", "starting_structure": "a calculated one from the Materials Project"}, "values": {"sites": {"Ca1": {"Vzz_1e21_V_per_m2": -2.92, "asymmetry": 0.04, "isotope": "43Ca", "quadrupole_coupling_size_MHz": 2.88, "highest_NQR_line_MHz": 0.617}, "Ca2": {"Vzz_1e21_V_per_m2": 2.09, "asymmetry": 0.87, "isotope": "43Ca", "quadrupole_coupling_size_MHz": 2.06, "highest_NQR_line_MHz": 0.405}, "Mo1": {"Vzz_1e21_V_per_m2": 6.52, "asymmetry": 0.4, "isotope": "95Mo", "quadrupole_coupling_size_MHz": 3.47, "highest_NQR_line_MHz": 1.01}, "Mo2": {"Vzz_1e21_V_per_m2": -8.7, "asymmetry": 0.55, "isotope": "95Mo", "quadrupole_coupling_size_MHz": 4.63, "highest_NQR_line_MHz": 1.32}, "Mo3": {"Vzz_1e21_V_per_m2": 3.04, "asymmetry": 0.66, "isotope": "95Mo", "quadrupole_coupling_size_MHz": 1.62, "highest_NQR_line_MHz": 0.453}, "Mo4": {"Vzz_1e21_V_per_m2": -7.95, "asymmetry": 0.96, "isotope": "95Mo", "quadrupole_coupling_size_MHz": 4.23, "highest_NQR_line_MHz": 1.13}, "O1": {"Vzz_1e21_V_per_m2": 5.31, "asymmetry": 0.51, "Vzz_axis": "along c", "isotope": "17O", "quadrupole_coupling_size_MHz": 3.29, "highest_NQR_line_MHz": 0.942}, "O2": {"Vzz_1e21_V_per_m2": 4.71, "asymmetry": 0.83, "Vzz_axis": "at 16° to its shortest bond (to Mo)", "isotope": "17O", "quadrupole_coupling_size_MHz": 2.91, "highest_NQR_line_MHz": 0.793}, "O3": {"Vzz_1e21_V_per_m2": 4.7, "asymmetry": 0.89, "Vzz_axis": "at 18° to its shortest bond (to Mo)", "isotope": "17O", "quadrupole_coupling_size_MHz": 2.91, "highest_NQR_line_MHz": 0.784}, "O4": {"Vzz_1e21_V_per_m2": 2.21, "asymmetry": 0.92, "Vzz_axis": "towards a neighbouring Mo", "isotope": "17O", "quadrupole_coupling_size_MHz": 1.37, "highest_NQR_line_MHz": 0.367}, "O5": {"Vzz_1e21_V_per_m2": 3.35, "asymmetry": 0.39, "Vzz_axis": "at 16° to its shortest bond (to Mo)", "isotope": "17O", "quadrupole_coupling_size_MHz": 2.07, "highest_NQR_line_MHz": 0.604}, "O6": {"Vzz_1e21_V_per_m2": 4.48, "asymmetry": 0.72, "Vzz_axis": "towards a neighbouring Mo", "isotope": "17O", "quadrupole_coupling_size_MHz": 2.77, "highest_NQR_line_MHz": 0.769}}}, "ground_state": {"method": "r²SCAN+U", "program": "dft", "energy_above_hull_meV_per_atom": 0, "magnetic_order": "antiferromagnetic"}, "notes_on_the_results": {"notes": ["By Löwdin's projections, O1's p orbital along the axis of Vzz holds 1.59 electrons, and the two across it 1.72 each on average; O2's p orbital along the axis of Vzz holds 1.59 electrons, and the two across it 1.72 each on average; O3's p orbital along the axis of Vzz holds 1.59 electrons, and the two across it 1.72 each on average. These counts move charge from anions to cations, so they compare only between sites with like neighbours, and to about 0.03 electron. In our tests an imbalance of under 0.2 electron followed the gradient poorly.", "Where the asymmetry is near 1, Vzz's sign and axis say little.", "The remaining notes are on the crystal's structure and ground state.", "The electrons with a U may settle in several states, and this is the lowest that a search found in this cell."]}, "run_times": {"this_property": ["r²SCAN+U single point with electric field gradients (40 atoms, 90 k-points, spin-polarised): 91 s on 16 vCPUs (AMD EPYC).", "r²SCAN+U single point (40 atoms, 90 k-points, spin-polarised): 3.0 min on 16 vCPUs (AMD EPYC).", "Together these used 72 vCPU-minutes."]}}